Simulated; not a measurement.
{"formula": "Mn3AlC", "space_group": "Pm-3m", "property": "orbital make-up of the electronic states", "method": {"name": "r²SCAN, with Löwdin's projections of the states", "program": "our DFT code", "known_error": "In our tests on 61 crystals, our DFT code and VASP agreed within 0.05 eV on a centre and 1 point on a share nine times in ten, but another choice of orbitals often changes a share by 10 to 60% of itself, and typically moves a centre by 0.1 eV, or by 0.3 for an early metal's d and 0.7 for a metal's p."}, "notes": ["Our DFT code projects the states on free atoms' orbitals, made orthogonal by Löwdin's method, and our own script averages over energy, so counts and shares are approximate.", "A shell's centre is the mean energy of the middle 80% of its filled states, over all its element's atoms, and its marks are the means around their 10% and 90% points. Its count includes its share of the bonds, so a formally empty shell has one too.", "Energies are from the Fermi level, and states are counted down to −12 eV, or −17 for Al 3p and C 2p. A shell may have gaps between its marks, so its centre is a mean and needn't be a level. Weight in a distant band can pull a mark far out, and the centre too.", "Densities of states are of both spins, and are converged to about 5%, except beside narrow peaks and in dips. Those at the Fermi level are averaged over about 0.1 eV, so beside a steep edge they take in its tail.", "The rest of the states lies in shells that aren't named, such as most elements' outer s, or in no orbital, as between the atoms. Most metals' empty p shells aren't projected on, so their neighbours' counts and shares take in part of that weight.", "The remaining notes are on the crystal's structure and ground state.", "A non-collinear magnetic order, of which none was calculated, may be lower.", "r²SCAN can give a metal moments that are too large, or that the real one lacks, and can choose the wrong order."], "caution": "The crystal's structure or ground state is in some doubt; see the notes after the results.", "values": {"filled_shells": {"Mn 3d": {"electrons_per_atom": 5.6, "centre_eV": -2.91, "lower_mark_eV": -5.3, "upper_mark_eV": -0.9}, "Al 3p": {"electrons_per_atom": 2.6, "centre_eV": -3.33, "lower_mark_eV": -6.5, "upper_mark_eV": -1.0}, "C 2p": {"electrons_per_atom": 3.6, "centre_eV": -4.91, "lower_mark_eV": -7.1, "upper_mark_eV": -1.9}}, "states_at_the_fermi_level_per_eV_per_atom": 0.52, "mean_states_per_eV_per_atom_in_ranges_from_the_fermi_level": {"−1.5 to 0 eV": 0.56, "−0.3 to 0 eV": 0.53, "0 to 0.3 eV": 0.51, "0 to 1.5 eV": 0.66}, "shares_at_the_fermi_level_percent": {"Mn 3d": 76, "Al 3p": 7, "C 2p": 6, "the rest": 11}, "states_at_the_fermi_level_per_eV_per_atom_of_its_element": {"Mn 3d": 0.65, "Al 3p": 0.18, "C 2p": 0.17}}, "structure": {"cell": {"a": 3.957}, "sites": [["Mn", "3c", 0, 0.5, 0.5], ["Al", "1a", 0, 0, 0], ["C", "1b", 0.5, 0.5, 0.5]], "relaxed_in": "r²SCAN", "starting_structure": "a calculated one from the Materials Project"}, "ground_state": {"method": "r²SCAN", "program": "our DFT code", "energy_above_hull_meV_per_atom": 0, "magnetic_order": "antiferromagnetic"}, "notes_on_the_results": {"notes": ["Within 1.5 eV of the Fermi level the density of states, per eV and atom and averaged over about 0.1 eV, is highest (1.19) at +0.95 eV. It stays above half of that from +0.53 to +1.13 eV. Within 1.5 eV of the Fermi level it is lowest (0.25) at −0.45 eV.", "The remaining notes are on the crystal's structure and ground state.", "In its magnetic order, a distortion strains the crystal by up to 1.8% and shifts atoms by up to 0.03 Å, which is averaged out in the structure that is given."]}, "run_times": {"this_property": ["Our DFT code, r²SCAN single point with density of states (10 atoms, 405 k-points, 2,601-point k-mesh for the density of states, spin-polarised): 16 s on 16 vCPUs (AMD EPYC)."]}}